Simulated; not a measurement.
{"formula": "Rh2Pt9Au", "space_group": "P4/mmm", "property": "Bader charges", "method": {"name": "r²SCAN, with Bader's analysis of the density", "program": "our DFT code", "known_error": "In our tests on over 100 crystals, our DFT code's and VASP's mean charges of an element differed by 0.01 e in the median, and by about 0.3 e at most, in perchlorates, where our DFT code's match a calculation with all the electrons."}, "notes": ["Sites are numbered by element in the order of the structure's list, and are given only where an element's atoms differ by 0.05 e or more.", "A Bader charge is not an oxidation state: in a salt it's usually smaller, and in an alloy it also counts how the atoms share the space.", "Our own script averages the atoms' charges, and gives any maximum of the density on a bond between two like atoms of a non-metal or metalloid to those atoms.", "Electrons between the atoms, as in an electride, count as an atom's unless the density has a maximum there.", "The values leave out spin–orbit coupling.", "The remaining notes are on the crystal's structure and ground state.", "The magnetic orders were compared without spin–orbit coupling, which is strong on Rh, and can change which is lowest.", "r²SCAN can give a metal moments that are too large, or that the real one lacks, and can choose the wrong order."], "structure": {"cell": {"a": 3.934, "c": 11.857}, "sites": [["Rh", "2g", 0, 0, 0.3341], ["Pt", "1c", 0.5, 0.5, 0], ["Pt", "2e", 0, 0.5, 0.5], ["Pt", "2h", 0.5, 0.5, 0.3364], ["Pt", "4i", 0, 0.5, 0.1725], ["Au", "1a", 0, 0, 0]], "relaxed_in": "r²SCAN", "starting_structure": "a calculated one from the Alexandria database"}, "values": {"mean_charges_e": {"Rh": 0.33, "Pt": -0.08, "Au": 0.03}, "charges_of_unlike_sites_e": {"Pt1": -0.04, "Pt2": -0.1, "Pt3": -0.09, "Pt4": -0.07}, "mean_basin_volumes_Å3": {"Rh": 13.4, "Pt": 15.7, "Au": 15.6}}, "ground_state": {"method": "r²SCAN", "program": "our DFT code", "energy_above_hull_meV_per_atom": 28, "magnetic_order": "ferromagnetic"}, "notes_on_the_results": {"notes": ["The remaining notes are on the crystal's structure and ground state.", "Spin–orbit coupling takes the ground state's largest spin moment from 1.17 to 0.77 μB."]}, "run_times": {"this_property": ["Our DFT code, r²SCAN single point with Bader charges (12 atoms, 486 k-points, spin-polarised): 38 s on 16 vCPUs (Intel Xeon)."]}}